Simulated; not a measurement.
{"formula": "KNaTeBr6", "space_group": "P312", "property": "spin–orbit splittings at the band edges", "method": {"name": "r²SCAN with spin–orbit coupling", "program": "dft", "known_error": "In our tests on 11 semiconductors with no atom heavier than tellurium, r²SCAN's split-off energies were typically 5% under the measured ones (in Carrier and Wei, arXiv:cond-mat/0403409), while its gaps are usually too narrow, and its spin splittings have had only one test against measurement (Sakano et al., arXiv:1205.3005)."}, "notes": ["The bands, and so the gap, were made self-consistent with spin–orbit coupling, with no atom moved.", "Coordinates of k are in the reciprocal axes of the conventional cell.", "The remaining notes are on the crystal's structure and ground state.", "The gap of a halide in r²SCAN+rVV10 is typically 25 to 35% too narrow, by our tests.", "With spin–orbit coupling a gap in r²SCAN+rVV10 is usually too narrow, so it needn't be nearer the real one than the gap without."], "caution": "Some of these results are doubtful; see the notes after them.", "values": {"r²SCAN_gap_without_the_coupling_eV": 2.76, "r²SCAN_gap_with_the_coupling_eV": 2.42, "valence_top_at": "near k = (0.08, 0.08, 0.5)", "conduction_bottom_at": "near k = (0.33, 0.33, 0.23)", "valence_spin_splitting_meV": 42, "valence_spin_splitting_coefficient_α_eV_Å": 0.18, "conduction_spin_splitting_meV": 210}, "structure": {"cell": {"a": 7.296, "c": 6.808}, "sites": [["K", "1a", 0, 0, 0], ["Na", "1d", "1/3", "2/3", 0.5], ["Te", "1f", "2/3", "1/3", 0.5], ["Br", "6l", 0.3763, 0.0194, 0.7336]], "relaxed_in": "r²SCAN+rVV10", "starting_structure": "a calculated one from the Alexandria database"}, "ground_state": {"method": "r²SCAN+rVV10", "program": "dft", "energy_above_hull_meV_per_atom": 42, "magnetic_order": "none"}, "notes_on_the_results": {"notes": ["Without the coupling, the valence edge at A has three levels within 453 meV. With it, the second pair of levels there lies 412 meV lower than the first, and the third 584 meV lower. The closest fit to one threefold level has a split-off energy of 233 meV. That doesn't count as a value, since levels so far apart may be unrelated, and fit by chance.", "Without the coupling, the conduction edge isn't a threefold level that lies clear of the other bands, so it gets no split-off energy.", "Spins at the valence edge: the band's two branches lie 42 meV apart. The edge lies 0.143 Å⁻¹ from A, where time reversal makes them meet, and 8.8 meV higher than the band there. Near A they part by 2αk, with a linear coefficient α of 0.18 eV Å across [0 0 1] and 0.06 along it. The spins point towards the point or away from it, in a radial pattern. Their component along any one axis makes up at most 48% of their squared length, with each direction of k weighted by its splitting squared. Rashba's pattern makes up 0% of the spins' squared length, with the same weights.", "Spins at the conduction edge: the band's two branches lie 211 meV apart, with their spins along [0 0 1]. The edge is a valley away from the k-points at which time reversal makes them meet, so it has no linear coefficient. Of such points the band comes nearest to the edge at A, 64 meV higher, near which its branches part by 2αk, with α of 0.36 eV Å along [0 0 1] and 0.15 across it."]}, "run_times": {"this_property": ["r²SCAN single point, 2 runs (9 atoms): 12 s (4×4×4 k-mesh) and 13 s (150 k-points) on 4 vCPUs (Intel Xeon).", "r²SCAN single point with band energies, 2 runs (9 atoms, 4×4×4 k-mesh): 17 s (bands at 11 k-points) and 28 s (bands at 35 k-points) on 4 vCPUs (Intel Xeon).", "r²SCAN+SOC single point with band energies (9 atoms, 4×4×4 k-mesh, with a search for the band edges over many further k-points): 42 s on 16 vCPUs (Intel Xeon).", "Together these used 16 vCPU-minutes."]}}